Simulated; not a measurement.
{"formula": "HgCdSeS", "space_group": "R3m", "property": "point defect", "of": {"defect": "Se vacancy"}, "method": {"name": "HSE06 supercell at one k-point, with the atoms held where r²SCAN+rVV10 left them after a search in PBEsol, and corrected for its size", "program": "VASP 6.6.1, with our DFT code for the band gap and the permittivities, and pydefect 0.10.1 for the correction", "known_error": "Seven anion vacancies' levels were 0.5 eV from measured ones on average."}, "notes": ["Charges from +2 to 0 were calculated, in a supercell of 48 atoms whose images lie 11.2 Å apart. There, at one mean-value k-point, away from Γ, VASP relaxed seven defect structures with PBEsol, and then, with r²SCAN+rVV10, the best at each charge that the defect held. A relaxation stops, often at its first step in the second functional, once it is predicted to gain under 4 meV more in the first or 8 meV in the second, and that gain is counted. One that runs out of steps may have up to 50 meV left. The size correction (after Kumagai and Oba) uses a static permittivity of 13.1 to 15.6 by axis, from our DFT code's perturbation theory with r²SCAN. That functional gives this crystal a direct gap of only 0.21 eV, so the permittivity is a rough one, from a coarse k-mesh that avoids the points of high symmetry.", "Only the nearest neighbours are listed, so longer bonds may be left out.", "The remaining notes are on the crystal's structure and ground state.", "The ground state's two gaps alone don't show whether spin–orbit coupling has inverted the bands."], "caution": "Some of these results are doubtful; see the notes after them.", "structure": {"cell": {"a": 4.239, "c": 20.782}, "sites": [["Hg", "3a", 0, 0, 0], ["Cd", "3a", 0, 0, 0.4917], ["Se", "3a", 0, 0, 0.6192], ["S", "3a", 0, 0, 0.1227]], "relaxed_in": "r²SCAN+rVV10", "starting_structure": "a calculated one from the Alexandria database"}, "values": {"host_band_gap_eV": 0.69, "stable_charges": [2, 0], "further_charges_may_be_stable": true, "transition_levels": [{"charges": "+2/0", "above_valence_band_eV": 0.67, "below_conduction_band_eV": 0.03}]}, "ground_state": {"method": "r²SCAN+rVV10", "program": "our DFT code", "energy_above_hull_meV_per_atom": 37, "magnetic_order": "none"}, "notes_on_the_results": {"notes": ["VASP then ran HSE06 on three of the defect's structures and on the perfect cell, with the atoms held. Those are the states that were stable in r²SCAN or might become so, and the hybrid hasn't tested any other charge. The valence-band top is the perfect cell's highest level, moved by r²SCAN's step from its k-point to the true top, and the gap of 0.7 eV is HSE06's by our DFT code. These values leave out spin–orbit coupling, which narrows the ground state's gap by 0.08 eV.", "As the Fermi level rises through the gap, the defect's charge goes from +2 to 0. (+2/0) lies 0.67 eV above the valence-band top and 0.03 eV below the conduction-band bottom. It takes more than one electron at once, but there the charge +1 lies 0.01 eV higher by a hydrogen-like estimate, so near that a negative U isn't shown. No negative state was found to be stable in the gap.", "Counting from the valence-band top, the study from r²SCAN+rVV10's energies, in the same gap, has (+2/0) at 0.38 eV.", "At a charge of +2, its 3 nearest Hg (at first 2.64 Å away) move about 0.55 Å outwards, and its nearest Cd (at first 2.65 Å away) moves about 0.65 Å outwards. At a charge of 0, one Hg atom nearby moves 1.0 Å towards the site, and then has 1 Hg at 2.67 Å, 1 S at 2.76 Å and 2 Se at 2.77 to 2.84 Å, while 2 other Hg atoms move 0.5 to 0.8 Å.", "No run was made at a negative charge, since the search stops where PBEsol shows no level of the defect's own for more electrons, so such a state isn't ruled out.", "The remaining notes are on the crystal's structure and ground state.", "In r²SCAN+rVV10, a gap as narrow as this crystal's is often half the real one, or less."]}, "run_times": {"this_property": ["Our DFT code, r²SCAN single point, 2 runs (4 atoms): 6 s (108 k-points) and 12 s (392 k-points) on 4 vCPUs (AMD EPYC).", "Our DFT code, r²SCAN single point with band energies, 4 runs (4 atoms, 242 k-points): from 7 s (bands at 12 k-points) to 20 s (bands at 150 k-points) on 4 vCPUs (AMD EPYC), summing to 45 s.", "Our DFT code, HSE06 single point with band energies, 2 runs (4 atoms, 196 k-points): 29 s (bands at 1 k-point) and 58 s (bands at 3 k-points) on 16 vCPUs (AMD EPYC).", "Our DFT code, r²SCAN single point with band energies (4 atoms, 196 k-points, bands at 4 k-points): 8 s on 4 vCPUs (Intel Xeon Platinum 8488C).", "Our DFT code, r²SCAN DFPT permittivity and Born charges with their ground state (4 atoms, 108 k-points): 4.6 min on 4 vCPUs (Intel Xeon Platinum 8259CL).", "Our DFT code, r²SCAN DFPT Γ-point phonons with their ground state (4 atoms, 108 k-points): 3.9 min on 4 vCPUs (Intel Xeon 6975P-C).", "pydefect, finite-size charge corrections, 8 runs: 2 to 4 s each on 4 vCPUs, summing to 23 s.", "Its runs, timed or not, include those on the perfect crystal, and the semilocal search for the defect's structures."]}}